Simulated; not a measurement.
{"formula": "Zn3AsBr3", "space_group": "Pm", "property": "band gap", "method": {"name": "HSE06, without phonons or spin–orbit coupling, but for the values that name the coupling", "program": "dft", "known_error": "In our tests on 150 semiconductors to which it gave 1 to 4 eV, HSE06 missed the measured gap by 0.3 eV on average, and was up to about 1 eV too narrow in ionic ones."}, "values": {"band_gap_eV": 2.16, "gap_type": "direct", "valence_top_at": "Γ", "conduction_bottom_at": "Γ", "least_direct_gap_eV": 2.16, "band_gap_with_spin_orbit_eV": 2.15}, "structure": {"cell": {"a": 6.62, "b": 4.078, "c": 6.912, "beta": 89.69}, "sites": [["Zn", "1a", 0, 0, 0], ["Zn", "1a", 0.495, 0, 0.7299], ["Zn", "1b", 0.0364, 0.5, 0.5564], ["As", "1a", 0.1425, 0, 0.6887], ["Br", "1a", 0.637, 0, 0.0534], ["Br", "1b", 0.1207, 0.5, 0.1933], ["Br", "1b", 0.6453, 0.5, 0.5515]], "relaxed_in": "r²SCAN+rVV10", "starting_structure": "a calculated one, made by putting other elements into a structure from the Materials Project or the Crystallography Open Database and relaxing it with the learned potential PET-OMat"}, "ground_state": {"method": "r²SCAN+rVV10", "program": "dft", "energy_above_hull_meV_per_atom": 0, "band_gap_eV": 1.62, "magnetic_order": "none"}, "notes_on_the_results": {"notes": ["The gap with spin–orbit coupling is HSE06's, less the 0.01 eV that the coupling takes from the gap in r²SCAN on this structure."]}, "run_times": {"this_property": ["HSE06 single point with band energies (7 atoms, 54 k-points, bands at 3 k-points): 19 s on 16 vCPUs (Intel Xeon).", "r²SCAN single point, 2 runs (7 atoms): 8 s (48 k-points) and 25 s (192 k-points) on 4 vCPUs (Intel Xeon).", "r²SCAN single point with band energies, 2 runs (7 atoms, 48 k-points): 13 s (bands at 11 k-points) and 18 s (bands at 124 k-points) on 4 vCPUs (Intel Xeon).", "r²SCAN+SOC single point with band energies (7 atoms, 48 k-points, with a search for the band edges over many further k-points): 38 s on 16 vCPUs (Intel Xeon).", "Together these used 19 vCPU-minutes.", "Of these, the runs added for a study of the band edges with spin–orbit coupling (methods run: r²SCAN, r²SCAN+SOC) used 14 vCPU-minutes.", "A calculation may also rest on runs that weren't added for it."]}}